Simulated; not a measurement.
{"formula": "Ba3Pt2In9", "space_group": "Immm", "property": "relaxed structure and formation energy", "method": {"name": "r²SCAN", "program": "dft", "known_error": "On alloys and other crystals with few anions or none in our tests, it missed measured formation enthalpies by 0.05 eV per atom and volumes by 1.5% on average. Its competing phases and elements may have used any of our builds. Put on one zero, their energies agreed within 0.13 meV per atom in nine of ten, but about one magnetic run in fifty ended in another state."}, "notes": ["A learned potential took the relaxation's first steps, and DFT finished it. No distortion of lower symmetry was looked for, except any that an order of spins or orbitals brings, so the crystal may be unstable against one.", "The values with spin–orbit coupling rest on a further run, with no atom moved. All the others leave it out.", "The hull is built from a list of measured and predicted phases of these elements, in the same method. Most of those were relaxed by a learned potential and then loosely by DFT, which in a few left the potential's cell as it was.", "In our tests the cohesive energies of 22 transition metals missed by 0.4 eV per atom on average, and a compound carries its elements' errors in proportion.", "The states at the Fermi level are averaged over about 0.1 eV.", "A label such as Ba1 counts that element's sites, in the structure's order.", "The formation energy is relative to bcc Ba, fcc Pt and tetragonal In.", "Our list of phases has no other structure of this formula, so none was compared."], "structure": {"cell": {"a": 4.819, "b": 11.539, "c": 13.892}, "sites": [["Ba", "2a", 0, 0, 0], ["Ba", "4i", 0, 0, 0.3179], ["Pt", "4h", 0, 0.2353, 0.5], ["In", "2d", 0.5, 0, 0.5], ["In", "8l", 0, 0.2816, 0.1163], ["In", "8l", 0, 0.3595, 0.3314]], "relaxed_in": "r²SCAN", "before_relaxation": {"source": "a calculated one from the Alexandria database", "space_group": "Immm", "cell": {"a": 4.848, "b": 11.666, "c": 13.99}, "sites": [["Ba", "2a", 0, 0, 0], ["Ba", "4i", 0, 0, 0.3187], ["Pt", "4h", 0, 0.2346, 0.5], ["In", "2d", 0.5, 0, 0.5], ["In", "8l", 0, 0.2812, 0.1166], ["In", "8l", 0, 0.3613, 0.3316]]}}, "values": {"formation_energy_eV_per_atom": -0.573, "energy_above_hull_meV_per_atom": 92, "cohesive_energy_eV_per_atom": 3.36, "band_gap_eV": 0.0, "states_at_fermi_level_per_eV_per_atom": 0.49, "unenhanced_sommerfeld_coefficient_mJ_per_K2_per_mol_of_atoms": 1.16, "density_g_per_cm3": 7.89, "volume_Å3_per_atom": 27.59, "magnetic_order": "none", "formation_energy_with_spin_orbit_eV_per_atom": -0.566, "band_gap_with_spin_orbit_eV": 0.0, "states_at_fermi_level_with_spin_orbit_per_eV_per_atom": 0.48, "dimensions_of_bonding": 3, "is_polar": false, "nearest_neighbours_Å": {"Pt–In": 2.75, "In–In": 2.99, "Ba–In": 3.49}, "neighbours": {"Ba1": "12 In (4 at 3.63 and 8 at 3.73 Å), 4 Pt at 3.89 Å and 2 Ba at 4.42 Å", "Ba2": "10 In (2 at 3.49, 4 at 3.57 and 4 at 3.60 Å), 2 Pt at 3.71 Å and 1 Ba at 4.42 Å [4 more In at 4.15 to 4.29 Å]", "Pt": "8 In (2 at 2.75, 4 at 2.91 and 2 at 3.63 Å) and 4 Ba (2 at 3.71 and 2 at 3.89 Å)", "In1": "4 In at 2.99 Å, 4 Ba at 3.49 Å and 4 Pt at 3.63 Å", "In2": "2 Pt at 2.91 Å, 5 In at 2.99 to 3.23 Å and 3 Ba (2 at 3.60 and 1 at 3.63 Å)", "In3": "1 Pt at 2.75 Å, 4 In (2 at 3.00, 1 at 3.12 and 1 at 3.24 Å) and 4 Ba (2 at 3.57 and 2 at 3.73 Å)"}, "lowest_mixture_of_other_formulas": [{"formula": "BaPt2In5", "space_group": "Immm", "share_of_atoms": 0.571, "formation_energy_eV_per_atom": -0.673, "structure_is_from": "Alexandria"}, {"formula": "BaIn2", "space_group": "Imma", "share_of_atoms": 0.429, "formation_energy_eV_per_atom": -0.655, "structure_is_from": "the Materials Project"}], "energy_above_that_mixture_meV_per_atom": 92}, "notes_on_the_results": {"notes": ["No moments survive from a start with parallel spins."]}, "run_times": {"relaxation_and_ground_state": ["The learned potential PET-MAD, first guess at the structure, which DFT may not use (14 atoms): 14 s on 4 vCPUs (AMD EPYC).", "r²SCAN single point, 3 runs (14 atoms): from 9 s (81 k-points, light settings) to 17 s (81 k-points, spin-polarised, light settings) on 4 vCPUs (AMD EPYC), summing to 37 s.", "r²SCAN single point (14 atoms, 288 k-points): 14 s on 16 vCPUs (Intel Xeon).", "r²SCAN relaxation (14 atoms, 96 k-points, 6 steps): 25 s on 16 vCPUs (AMD EPYC).", "r²SCAN single point with band energies (14 atoms, 135 k-points, bands at 118 k-points): 22 s on 16 vCPUs (AMD EPYC).", "r²SCAN single point with density of states (14 atoms, 81 k-points, 648-point k-mesh for the density of states): 27 s on 16 vCPUs (Intel Xeon).", "r²SCAN+SOC single point with density of states (14 atoms, 81 k-points, 648-point k-mesh for the density of states): 45 s on 16 vCPUs (AMD EPYC).", "Together these used 39 vCPU-minutes."]}}